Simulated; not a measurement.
{"formula": "SrAl4O7", "space_group": "C2/c", "property": "point defect", "of": {"defect": "Ti on Al's site", "site": ["Al", "8f", 0.1685, 0.0867, 0.7942]}, "method": {"name": "r²SCAN supercell at one k-point, searched from several starting structures in PBEsol, relaxed in VASP, given its energies by single points in our DFT code, corrected for its size, and set against HSE06's band edges", "program": "VASP 6.6.1 for the supercells' structures, with our DFT code for their energies, our DFT code for the band edges and the permittivity, and pydefect 0.10.1 for the correction", "known_error": "Twenty-nine levels of Ti to Cu, nearly all in tetrahedral semiconductors, were 0.2 eV from measured ones on average, but both in gaps of over 3.5 eV were 0.8 too high; formation energies were 0.5 eV off for Schottky and Frenkel pairs, nearly all in halides, and a like calculation of neutral oxygen vacancies was 0.8 eV off. All those tests but the oxygen vacancies' had VASP's energies for the supercells, and not our DFT code's. The cells weren't relaxed again in our DFT code, which would usually change the energies only slightly. A capture's relaxation and emission peak are more sensitive to that."}, "notes": ["Charges from +1 to −1 were calculated, in a supercell of 96 atoms whose images lie 10.6 Å apart. There, at one mean-value k-point, away from Γ, VASP relaxed twelve defect structures with PBEsol, and then, with r²SCAN, the best at each charge that the defect held. A relaxation stops, often at its first step in the second functional, once it is predicted to gain under 4 meV more in the first or 8 meV in the second, and that gain is counted. One that runs out of steps may have up to 50 meV left. The size correction (after Kumagai and Oba) uses a static permittivity of 5.8 to 9.1 by axis. Of two sites it is on the one that is lowest at a charge of +1, by 0.03 eV in PBEsol. Its other charges were started only there, and on another site its levels may differ.", "Where Ti has a partly filled d or f shell, its levels are less sure, since r²SCAN misplaces such a shell.", "The remaining notes are on the crystal's structure and ground state.", "The gap in r²SCAN is typically 20 to 30% too narrow, by our tests."], "caution": "Some of these results are doubtful; see the notes after them.", "structure": {"cell": {"a": 13.059, "b": 9.03, "c": 5.549, "beta": 106.18}, "sites": [["Sr", "4e", 0, 0.1894, 0.25], ["Al", "8f", 0.1215, 0.4402, 0.7654], ["Al", "8f", 0.1685, 0.0867, 0.7942], ["O", "4e", 0, 0.475, 0.25], ["O", "8f", 0.119, 0.0377, 0.045], ["O", "8f", 0.1249, 0.259, 0.6704], ["O", "8f", 0.1903, 0.445, 0.0971]], "relaxed_in": "r²SCAN", "starting_structure": "a measured one from the Crystallography Open Database"}, "values": {"host_band_gap_eV": 5.55, "stable_charges": [1, 0], "transition_levels": [{"charges": "+1/0", "above_valence_band_eV": 4.24, "below_conduction_band_eV": 1.3}], "formation_energy_with_fermi_level_at_valence_band_top_eV": {"+1": -2.93, "0": 1.31, "-1": 7.15}, "formation_energy_with_fermi_level_in_mid_gap_eV": -0.15, "growth_for_these_energies": {"favours_the_defect": "most", "chemical_potentials_from_elements_at_0_K_eV": {"Ti": -0.74, "Al": -0.99}, "in_equilibrium_with": ["the phases into which the crystal would decompose, in its place", "solid SrAl₁₂O₁₉ from the Materials Project", "solid Sr₄Al₁₄O₂₅ from the Materials Project", "solid TiO from the Materials Project", "solid SrTiO₃ from the Materials Project"]}, "unpaired_electrons": {"+1": 0, "0": 1}, "capture_of_a_carrier": {"charge_before": 0, "captures": "hole", "zero_phonon_line_eV": 4.24, "relaxation_energy_eV": null, "mean_phonon_energy_meV": null, "huang_rhys_factor": null, "classical_barrier_to_nonradiative_capture_eV": null, "emission_peak_if_radiative_eV": null, "emission_width_at_300_K_eV": null}}, "ground_state": {"method": "r²SCAN", "program": "our DFT code", "energy_above_hull_meV_per_atom": 13, "magnetic_order": "none"}, "notes_on_the_results": {"notes": ["Aligned by the mean electrostatic potential, HSE06's valence-band top lies 0.84 eV below r²SCAN's, and its conduction-band bottom 0.23 eV above r²SCAN's, whose gap is 4.48 eV with the supercell's settings. Unless it is said below, a deep level stays put while those edges move, so its depth changes by that edge's shift.", "The formation energies and levels are from single points in our DFT code with r²SCAN, at the same k-point, on the structures that VASP relaxed: the perfect cell's and the defect's at charges of +1, 0 and −1. The elements' energies are our DFT code's too, as the chemical potentials are. The structures, the spins, the orbitals that decide which states count and the relaxation that follows a capture are VASP's. So are r²SCAN's own gap and band edges above, and the energy by which the perfect crystal traps a carrier, which therefore compares only roughly with the energies here.", "No negative state was found to be stable in the gap (though the crossing (0/−1) lies only 0.29 eV inside the conduction band).", "At a charge of +1, it has 4 O at 1.81 to 1.87 Å, where Al had 4 O at 1.73 to 1.80 Å. At a charge of 0, with one unpaired electron and 94% of the atoms' spin on one Ti, it has 4 O at 1.87 to 1.98 Å, where Al had 4 O at 1.73 to 1.80 Å.", "At a charge of −1 it or the atoms near it can rearrange, but the best such structure that was found misses being stable by 0.29 eV where it comes nearest: it has 4 O at 1.88 to 2.04 Å, where Al had 4 O at 1.73 to 1.80 Å, and lies 0.3 Å off the site, and one O atom has moved 0.8 Å off its site.", "These energies put the crystal 13 meV per atom above its competing phases of other formulas, which is within the functional's error, so it is taken as level with them, which narrows the chemical potentials' range or fixes them.", "At a charge of 0 the defect can capture a hole from the valence-band top, which frees 4.24 eV. The energy that the atoms then give to phonons is too sensitive to the small forces that were left on the initial structure, so it isn't given, and nor is what follows from it. Any error in HSE06's gap passes into these energies. Transitions within Ti's own d or f shells weren't calculated. The hole is taken from its band's edge, though by this method it first traps itself in this crystal, by 0.90 eV, which would lower the zero-phonon line by as much.", "O₂ is taken as no richer than at 1000 K and 1 bar, and all else is at 0 K. With the Fermi level less than 2.93 eV above the valence-band top its energy is below zero, so it would form until it had pushed the Fermi level back.", "Only the nearest neighbours are listed, so longer bonds may be left out. HSE06 often makes so wide a gap too narrow, by a few tenths of an eV or, in the widest, by over 2 eV, so levels may lie further from one edge or both than is given, and one just inside the true gap may be missed. The edges' error also passes into the formation energies of charged states, and of those with a shallow or localised carrier."]}, "run_times": {"this_property": ["Our DFT code, r²SCAN single point, 5 runs: from 7 s (24 atoms, 32 k-points) to 67 s (96 atoms, 1 k-point, spin-polarised) on 4 vCPUs, summing to 2.9 min.", "Our DFT code, HSE06 single point (24 atoms, 24 k-points): 47 s on 16 vCPUs (AMD EPYC).", "Our DFT code, r²SCAN single point with band energies (24 atoms, 60 k-points, bands at 4 k-points): 12 s on 4 vCPUs (AMD EPYC).", "Our DFT code, r²SCAN DFPT Γ-point phonons, permittivity and Born charges with their ground state (24 atoms, 32 k-points, further k-points of its own for the field's response): 2.1 min on 4 vCPUs (Intel Xeon 6975P-C).", "pydefect, finite-size charge corrections, 13 runs: 2 to 4 s each on 4 vCPUs, summing to 32 s.", "Its runs, timed or not, include those on the perfect crystal, and any on an element, but not those behind its hull of competing phases."]}}